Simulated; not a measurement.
{"title": "Dissociative adsorption, on a free monolayer of h-BN: NH₃ dissociates at a bond to H", "sort": "dissociative adsorption", "process": "Steps of this sort occur in chemical vapour and atomic layer deposition. These molecules and this surface are one of many combinations that were calculated for comparison, and need not be a working process.", "equation": "NH₃ → NH₂* + H*", "notation": "A star marks what is bound to the surface.", "surface": "a free monolayer of h-BN", "molecules": ["NH₃, ammonia"], "series": [{"series": "on several surfaces: NH₃ dissociates at a bond to H", "what_changes": "the surface", "here": "a free monolayer of h-BN"}, {"series": "on a free monolayer of h-BN: HY dissociates at a bond to H", "what_changes": "the molecule HY", "here": "NH₃"}], "method": {"slab": "The sheet has the bulk crystal's lattice, and one atom is held so that it can't drift. The cell has r²SCAN+rVV10's own lattice constants. For this record DFT relaxed all but the 1 held atoms of the slab's 50 (B₂₅N₂₅), in a periodic cell of 12.50 by 12.50 Å at 120° (1.35 nm²) that is 17.5 Å high. Any DFT that went into making the slab beforehand, as for its lattice constants, was done in our DFT code, another plane-wave PAW code.", "dft": "Plane-wave PAW DFT in VASP 6.6.1, with a cutoff of 500 eV, the Γ point alone, Gaussian smearing of 0.01 eV and a dipole correction. Each gas is one molecule in a box, at the same cutoff. The PAW datasets are VASP's B_GW, H_GW and N_GW_new, whose projectors are applied in real space on slabs. Structures were converged on r²SCAN+rVV10's own forces, to 0.03 eV/Å unless a doubt says otherwise, by our optimiser, in which a learned potential only chooses the next point. Each energy is then a single point from a fresh start, with its total moment held at a whole number. Where a closed shell on a slab had orbitals that polarise easily, or a narrow gap, a start with opposed moments was tried too, and a triplet if that won, if the gap was narrow or, in r²SCAN+rVV10, if one atom had filled and empty levels close together. A molecule with a small gap was tried at other total moments. Other methods began from r²SCAN+rVV10's moments, and on a slab kept an open shell's total. The lowest state is given, and that search can miss a lower one. The values in HSE06-D3(BJ), rev-vdW-DF2 and RPBE are such single points on r²SCAN+rVV10's structures, and not those methods' own minima or saddles. RPBE has no dispersion term, so can put a state that dispersion binds, as it does a large adsorbed molecule, far too high. Short launches in RPBE start each run, seed its spins, and print the charges of r²SCAN+rVV10's orbitals, which they then hold still. Their energies and forces, of which VASP can warn, aren't used.", "search": "Paths were searched with the potential PET-MAD (PET-MAD-S 1.6, learned from r²SCAN without spin), with D3(BJ) added. From 3 choices of reacting atoms it relaxed 189 poses with the bonds half made, tried to climb from 3 of them to saddles, and drove the bonds from 20 other starts, and found 23 paths, repeats included. The choices were of these sorts: with the molecule's H brought to an N atom bonded to three B, and its N to a B atom bonded to three N, across the bond between those; with the molecule's H brought to an N atom bonded to three B, and its N to a B atom bonded to three N. A second learned potential made 120 further searches for saddles and relaxed 200 poses of the adsorbed gas. 3 of the lowest paths were then tried in DFT. The record gives one that runs downhill from the gas if there is one, and otherwise the lowest, preferring those without side reactions. Each saddle has a negative curvature in DFT, and was followed down on both sides. A lower path, or another reaction altogether, may exist. Any barrier between the gas and the path's start wasn't searched for in DFT.", "zero_point_terms": "They are harmonic, from the vibrations of 9 atoms at and around the reacting bonds, with all the others held. Each is for r²SCAN+rVV10's own states, and needn't suit a method whose value is between others. DFT's are from central differences of 0.03 Å, which soften the turning of an X–H, so that a free H₂'s or HF's reads up to about 200i cm⁻¹. "}, "known_errors": ["This sort of step missed our check against measurements. Against 2 measured activation energies of water's and methanol's sticking on Si(001), with zero-point terms added, r²SCAN+rVV10 was off by 0.45 eV on average (123% of their mean size), and too low in each. On the same structures the error was 0.27 eV (74%) in HSE06-D3(BJ), 0.33 eV (92%) in rev-vdW-DF2, 0.15 eV (40%) in RPBE. An apparent activation energy of sticking is only a rough measure of the saddle's energy from the gas. No precursor was checked. These checks, and any counts of repeated searches, are from calculations in our DFT code, another code. On our DFT code's structures for 81 cases, VASP's barriers and energies differed from that code's by a mean 0.016 eV in r²SCAN+rVV10 (1.4% of their mean size), by 0.009 eV or less in HSE06-D3(BJ) and RPBE (under 1%), and by 0.031 eV in rev-vdW-DF2 (3%). In the 38 quickest of 64 cases that were repeated whole, r²SCAN+rVV10's values differed by a median 0.013 eV (1%). But three of those searches ended with another path or site, and had values up to fourfold, or 1.5 eV, apart.", "In 97 random steps of this kind, searched with one potential, a second search with twice the tries found a path more than 0.1 eV lower, or one with no barrier, in 16, where barriers averaged 0.9 eV. Three slower ones hadn't ended, and neither search can find a mechanism that wasn't among its routes.", "In our DFT code, a finer k-mesh moved barriers and reaction energies by under 0.01 eV on average (under 1%), and by 0.17 eV at most.", "Energies are electronic ones, extrapolated to no smearing, with no zero-point, thermal or entropy terms and no spin–orbit coupling. They hold for this slab and coverage, and the slab's size wasn't varied for this case."], "reacting_bonds": {"site_and_mechanism": "with the molecule's H brought to an N atom bonded to three B, and its N to a B atom bonded to three N, across the bond between those", "bonds_to_form": ["H52–N27", "N51–B7"], "bonds_to_break": ["H52–N51"], "bonds_free_to_break_or_stay": ["N27–B7"]}, "outcome": "One saddle was found on the path.", "values": [{"quantity": "barrier", "definition": "The energy of the saddle less that of the path's start.", "eV": {"r²SCAN+rVV10": 1.8, "HSE06-D3(BJ)": 1.8, "rev-vdW-DF2": 1.68, "RPBE": 1.93}, "agreement": "The slab's 3 methods with dispersion span 0.12 eV, or 7% of r²SCAN+rVV10's value.", "zero_point_term_to_add_eV": {"r²SCAN+rVV10": -0.03}}, {"quantity": "saddle's energy from the gas", "definition": "The energy of the saddle less that of the reactants apart. It's negative where the saddle lies below the gas's level.", "eV": {"r²SCAN+rVV10": 1.66, "HSE06-D3(BJ)": 1.67, "rev-vdW-DF2": 1.56, "RPBE": 2.0}, "agreement": "The slab's 3 methods with dispersion agree on the sign, and span 0.11 eV, or 7% of r²SCAN+rVV10's value. RPBE, without dispersion, has the same sign as r²SCAN+rVV10.", "zero_point_term_to_add_eV": {"r²SCAN+rVV10": -0.02}}, {"quantity": "reverse barrier", "definition": "The energy of the saddle less that of the path's end.", "eV": {"r²SCAN+rVV10": 0.09, "HSE06-D3(BJ)": 0.1, "rev-vdW-DF2": 0.08, "RPBE": 0.12}, "agreement": "The slab's 3 methods with dispersion span 0.02 eV.", "zero_point_term_to_add_eV": {"r²SCAN+rVV10": -0.09}}, {"quantity": "largest rise", "definition": "Each method's own largest rise from one state to a later one, between the reactants and the products, among the states that it calculated. In r²SCAN+rVV10 it's from the path's start to the saddle.", "eV": {"r²SCAN+rVV10": 1.8, "HSE06-D3(BJ)": 1.8, "rev-vdW-DF2": 1.68, "RPBE": 2.0}, "agreement": "The slab's 3 methods with dispersion span 0.12 eV, or 7% of r²SCAN+rVV10's value.", "zero_point_term_to_add_eV": {"r²SCAN+rVV10": -0.03}}, {"quantity": "adsorption energy", "definition": "The energy of the path's start less that of the reactants apart. It's negative where the gas binds, before it reacts. Only places near the reacting sites were searched.", "eV": {"r²SCAN+rVV10": -0.13, "HSE06-D3(BJ)": -0.12, "rev-vdW-DF2": -0.12, "RPBE": 0.07}, "agreement": "The slab's 3 methods with dispersion agree on the sign, and span 0.01 eV, or 8% of r²SCAN+rVV10's value. RPBE, without dispersion, has the opposite sign to r²SCAN+rVV10.", "zero_point_term_to_add_eV": {"r²SCAN+rVV10": 0.01}}, {"quantity": "reaction energy", "definition": "The energy of the path's end less that of the reactants apart. It's negative where the step releases energy. The product is the minimum in which this path ends, and may not be the lowest.", "eV": {"r²SCAN+rVV10": 1.57, "HSE06-D3(BJ)": 1.57, "rev-vdW-DF2": 1.48, "RPBE": 1.88}, "agreement": "The slab's 3 methods with dispersion agree on the sign, and span 0.09 eV, or 6% of r²SCAN+rVV10's value. RPBE, without dispersion, has the same sign as r²SCAN+rVV10.", "zero_point_term_to_add_eV": {"r²SCAN+rVV10": 0.07}}], "rate_constants": {"about": "log₁₀ of rates in s⁻¹ over one saddle at one site, by harmonic transition-state theory. Each takes its method's energies, and r²SCAN+rVV10's quantum vibrations of the atoms that the zero-point terms cover, with those under 50 cm⁻¹ raised to that. The spread is that of the methods with dispersion. It isn't the whole error, since tunnelling, other paths, anharmonic motion and the other atoms' entropy are left out. None is given where a barrier is too low for the theory, or from a molecule that the method binds by under 3kT. They haven't been checked against measurements, and aren't rates of growth or etching.", "tables": [{"of": "From the gas over the saddle. It's for a free site and an ideal gas at 1 Torr, and holds while adsorbed molecules mostly desorb again. None is given where they would mostly fill the site.", "rates": [{"celsius": 100, "log10_per_second": {"r²SCAN+rVV10": -20.2, "HSE06-D3(BJ)": -20.3, "rev-vdW-DF2": -18.8, "RPBE": -24.7}, "spread_in_decades": 1.5}, {"celsius": 200, "log10_per_second": {"r²SCAN+rVV10": -15.5, "HSE06-D3(BJ)": -15.7, "rev-vdW-DF2": -14.4, "RPBE": -19.1}, "spread_in_decades": 1.3}, {"celsius": 300, "log10_per_second": {"r²SCAN+rVV10": -12.5, "HSE06-D3(BJ)": -12.6, "rev-vdW-DF2": -11.6, "RPBE": -15.5}, "spread_in_decades": 1.0}, {"celsius": 400, "log10_per_second": {"r²SCAN+rVV10": -10.3, "HSE06-D3(BJ)": -10.4, "rev-vdW-DF2": -9.6, "RPBE": -12.9}, "spread_in_decades": 0.8}]}, {"of": "From the path's start over the saddle. The molecule can desorb instead, so this doesn't rank gases by how readily they react.", "rates": [{"celsius": 100, "log10_per_second": {"r²SCAN+rVV10": -14.4, "HSE06-D3(BJ)": -14.4, "rev-vdW-DF2": -12.9, "RPBE": null}, "spread_in_decades": 1.5}, {"celsius": 200, "log10_per_second": {"r²SCAN+rVV10": -9.6, "HSE06-D3(BJ)": null, "rev-vdW-DF2": null, "RPBE": null}}]}]}, "notes": ["A separate search over sites and conformers found no product of this equation alone that lies more than 0.05 eV below this path's.", "HSE06-D3(BJ)'s exact exchange is on VASP's coarser grid (PRECFOCK = Fast). "], "states": {"about": "All of these are r²SCAN+rVV10's, unless a key names another method. An atom's number is its place in the cell, and a bonded neighbour is any atom within about 1.3 times the sum of the covalent radii, which at a saddle can be a mere contact. Energies count from the surface before the step, with any arriving gas far away. An imaginary wavenumber is from DFT's curvature along a direction that the optimiser's model gave, so its size is roughly a lower limit. Stiff vibrations are the harmonic ones above 1300 cm⁻¹, of the atoms around the reacting bonds alone. A slab's gap and edges are those of the whole thin slab at its k-points, surface states and underside included, so they aren't the material's own. Where a molecule has no bound empty level, its LUMO is a state of its box. The dipole is the whole cell's, and is positive where its positive end is on top. Bader's charges are from VASP's smooth valence density, in basins that critic2 found, and in tests lay up to 0.23 e from those of our DFT code (about 6% of Si's, and 10% of H's). ", "in_order": [{"state": "the surface before the step", "is": "a minimum", "lengths_Å": {"N27–B7": 1.44}, "stiff_vibrations_per_cm": [1346, 1361], "bonded_neighbours_Å": {"B7": "N32 1.44, N33 1.44, N27 1.44", "N27": "B1 1.44, B2 1.44, B7 1.44"}, "bader_charges_e": {"B7": 2.26, "N27": -2.26}, "gap_eV": {"r²SCAN+rVV10": 5.59, "HSE06-D3(BJ)": 6.08}, "band_edges_from_the_vacuum_eV": {"r²SCAN+rVV10": {"highest_filled": -6.42, "lowest_empty": -0.83}, "HSE06-D3(BJ)": {"highest_filled": -7.01, "lowest_empty": -0.93}}, "dipole_e_Å": 0.0}, {"state": "the arriving gas", "is": "a molecule of NH₃", "lengths_Å": {"H52–N51": 1.01}, "stiff_vibrations_per_cm": [1663, 1665, 3449, 3570, 3574], "bonded_neighbours_Å": {"N51": "H53 1.01, H52 1.01, H54 1.01", "H52": "N51 1.01"}, "bader_charges_e": {"N51": -1.23, "H52": 0.41}, "homo_lumo_gap_eV": {"r²SCAN+rVV10": 6.21, "HSE06-D3(BJ)": 6.75}}, {"state": "the path's start", "is": "a minimum", "energy_eV": -0.13, "lengths_Å": {"H52–N27": 3.16, "N51–B7": 3.05, "H52–N51": 1.01, "N27–B7": 1.45}, "stiff_vibrations_per_cm": [1344, 1362, 1658, 1659, 3440, 3564, 3567], "bonded_neighbours_Å": {"B7": "N32 1.44, N33 1.44, N27 1.45", "N27": "B2 1.44, B1 1.44, B7 1.45", "N51": "H53 1.01, H54 1.01, H52 1.01", "H52": "N51 1.01"}, "bader_charges_e": {"B7": 2.27, "N27": -2.26, "N51": -1.23, "H52": 0.41, "sum over the atoms from the gas": 0.01}, "gap_eV": {"r²SCAN+rVV10": 5.34, "HSE06-D3(BJ)": 5.76}, "dipole_e_Å": 0.3}, {"state": "the saddle", "is": "a saddle", "energy_eV": 1.66, "lengths_Å": {"H52–N27": 1.17, "N51–B7": 1.6, "H52–N51": 1.48, "N27–B7": 1.63}, "angles_deg": {"N51–H52–N27": 125, "B7–N27–H52": 74, "H52–N51–B7": 68, "N27–B7–N51": 94}, "imaginary_wavenumber_per_cm": 878, "stiff_vibrations_per_cm": [1403, 1574, 1821, 3488, 3585], "bonded_neighbours_Å": {"B7": "N33 1.50, N32 1.50, N51 1.60, N27 1.63", "N27": "H52 1.17, B2 1.48, B1 1.48, B7 1.63", "N51": "H54 1.01, H53 1.01, B7 1.60", "H52": "N27 1.17"}, "bader_charges_e": {"B7": 2.28, "N27": -2.11, "N51": -1.5, "H52": 0.51, "sum over the atoms from the gas": -0.14}, "gap_eV": {"r²SCAN+rVV10": 4.91, "HSE06-D3(BJ)": 5.41}, "dipole_e_Å": 0.22}, {"state": "the path's end", "is": "a minimum", "energy_eV": 1.57, "lengths_Å": {"H52–N27": 1.04, "N51–B7": 1.54, "H52–N51": 1.97, "N27–B7": 1.67}, "stiff_vibrations_per_cm": [1598, 3078, 3508, 3594], "bonded_neighbours_Å": {"B7": "N33 1.52, N32 1.52, N51 1.54, N27 1.67", "N27": "H52 1.04, B2 1.51, B1 1.51, B7 1.67", "N51": "H54 1.01, H53 1.01, B7 1.54", "H52": "N27 1.04"}, "bader_charges_e": {"B7": 2.28, "N27": -2.02, "N51": -1.55, "H52": 0.5, "sum over the atoms from the gas": -0.24}, "gap_eV": {"r²SCAN+rVV10": 4.46, "HSE06-D3(BJ)": 5.11}, "dipole_e_Å": 0.06}]}, "structures": {"about": "Positions in Å of the reacting groups and the atoms that hold them, with the vacuum along +z. The slab is periodic in its plane, so two bonded atoms may be printed a cell apart. The minima and saddles are r²SCAN+rVV10's.", "the path's start": "B1 0.00 1.44 6.03; B2 -1.25 3.61 6.03; B7 1.25 3.61 6.04; N27 0.00 2.88 6.02; N32 2.50 2.89 6.01; N33 1.25 5.05 6.01; N51 1.00 3.69 9.08; H52 0.07 3.30 9.15; H53 1.58 3.19 9.75; H54 0.94 4.65 9.41", "the saddle": "B1 0.00 1.44 6.03; B2 -1.27 3.65 6.03; B7 1.35 3.69 6.57; N27 -0.04 2.89 6.33; N32 2.54 2.91 6.09; N33 1.27 5.11 6.09; N51 1.23 3.62 8.17; H52 0.09 2.96 7.50; H53 1.94 3.08 8.65; H54 1.12 4.51 8.65", "the path's end": "B1 0.00 1.44 6.03; B2 -1.29 3.67 6.03; B7 1.37 3.72 6.68; N27 -0.05 2.90 6.42; N32 2.53 2.92 6.10; N33 1.26 5.12 6.10; N51 1.41 3.75 8.21; H52 -0.17 2.83 7.46; H53 2.17 3.24 8.64; H54 1.37 4.66 8.63"}, "run_times": ["search for the step's paths with the learned potential PET-MAD and D3(BJ) (54 atoms): 913 s on 16 vCPUs (AMD EPYC).", "first guesses at the step's saddles with the learned potential PET-MAD and D3(BJ) (54 atoms): 123 s on 16 vCPUs (AMD EPYC).", "searches for saddles and their ends with a learned potential, and not DFT, 3 runs (54 atoms): 3 to 38 s each on one shared H100.", "turning groups about their bonds, with no energies: 1 s on 4 vCPUs (AMD EPYC).", "relaxations with a learned potential, and not DFT, 2 runs (54 atoms): 10 to 54 s each on one shared H100.", "checks of the proposed structures with the learned potential PET-MAD and D3(BJ), 2 runs (54 atoms): 13 to 36 s each on 8 vCPUs (AMD EPYC).", "r²SCAN+rVV10 relaxation in VASP, with the learned potential PET-MAD choosing the steps, 5 runs (50 to 54 atoms): 110 to 266 s each on 32 vCPUs (AMD EPYC, Intel Xeon).", "r²SCAN+rVV10 single point in VASP, after a rough start in RPBE, 8 runs (50 to 54 atoms): 112 to 177 s each on 32 vCPUs (AMD EPYC, Intel Xeon).", "r²SCAN+rVV10 relaxation of a molecule in VASP, with the learned potential PET-MAD choosing the steps (4 atoms): 134 s on 8 vCPUs (AMD EPYC).", "r²SCAN+rVV10 single point of a molecule in VASP, after a rough start in RPBE (4 atoms): 120 s on 8 vCPUs (AMD EPYC).", "r²SCAN+rVV10 search for saddles and their ends in VASP, with the learned potential PET-MAD choosing the steps (54 atoms): 1,963 s on 32 vCPUs (AMD EPYC).", "search for the lowest product with the learned potential PET-MAD and D3(BJ) (54 atoms): 98 s on 16 vCPUs (Intel Xeon).", "rev-vdW-DF2 single point of a molecule in VASP, after a rough start in RPBE (4 atoms): 33 s on 8 vCPUs (Intel Xeon).", "RPBE single point of a molecule in VASP, after a rough start in RPBE (4 atoms): 15 s on 8 vCPUs (Intel Xeon).", "HSE06-D3(BJ) single point of a molecule in VASP, after a rough start in RPBE (4 atoms): 26 s on 8 vCPUs (Intel Xeon).", "rev-vdW-DF2 single point in VASP, after a rough start in RPBE, 4 runs (50 to 54 atoms): 79 to 97 s each on 16 vCPUs (AMD EPYC).", "RPBE single point in VASP, after a rough start in RPBE, 4 runs (50 to 54 atoms): 60 to 64 s each on 16 vCPUs (AMD EPYC).", "HSE06-D3(BJ) single point in VASP, after a rough start in RPBE, 4 runs (50 to 54 atoms): 66 to 105 s each on 32 vCPUs (AMD EPYC, Intel Xeon).", "r²SCAN+rVV10 force constants by finite differences in VASP, 4 runs (50 to 54 atoms): 818 to 1,643 s each on 32 vCPUs (AMD EPYC).", "r²SCAN+rVV10 force constants by finite differences in VASP (4 atoms): 578 s on 8 vCPUs (Intel Xeon)."]}